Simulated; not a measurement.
{"formula": "CaAuSi", "space_group": "Imm2", "property": "surface energy and work function", "of": {"face": "(0 0 1)", "terminations": ["Ca, with 2 Au at 0.96 Å beneath it as cut", "Ca, with 2 Si at 1.01 Å beneath it as cut"]}, "method": {"name": "r²SCAN on a slab", "program": "dft", "known_error": "In our r²SCAN tests, work functions were 0.2 eV too low on average and up to 0.7 (37 faces of 16 crystals), and five elements' mean surface energies within 21% of measurement; compounds' are untested."}, "notes": ["The surface stress is rough: in our test on one face of a metal, it went from 0.8 to 1.9 N/m with the mesh and the thickness.", "The cut breaks 19.1 Ca–Au (3.13 to 3.26 Å), 19.1 Ca–Si (3.01 to 3.09 Å), 6.4 Au–Si (2.63 Å) and 6.4 Ca–Ca (3.59 Å) bonds per nm², for the two new faces together.", "The slab's two sides differ, so its energy and stress are their means, and any pair of numbers is in the order of the terminations.", "The slab is bare and stoichiometric. A learned potential (PET-OMat) chose its cut and starting positions, from which r²SCAN relaxed it, with its middle held. A reconstruction may have been missed, and no other thickness was tried.", "The values leave out spin–orbit coupling."], "structure": {"cell": {"a": 4.445, "b": 7.085, "c": 7.632}, "sites": [["Ca", "2a", 0, 0, 0], ["Ca", "2b", 0, 0.5, 0.0755], ["Au", "4d", 0, 0.2221, 0.3745], ["Si", "4d", 0, 0.3207, 0.7071]], "relaxed_in": "r²SCAN", "starting_structure": "a calculated one from the Open Quantum Materials Database", "slab": {"atoms": 24, "thickness_A": 15.3, "surface_cell": {"a": 4.44, "b": 7.09, "gamma": 90.0}}}, "values": {"mean_surface_energy_J_per_m2": 1.15, "work_function_eV": [2.67, 2.67], "mean_tensile_surface_stress_averaged_over_directions_N_per_m": 1.2, "outer_atoms_move_out_from_slab_middle_A": [{"Ca": -0.09}, {"Ca": -0.07}]}, "ground_state": {"method": "r²SCAN", "program": "dft", "energy_above_hull_meV_per_atom": 0, "magnetic_order": "none"}, "notes_on_the_results": {"notes": ["Another cut of this face gives 1.19 J/m², as the mean of its two sides."]}, "run_times": {"this_property": ["The learned potential PET-OMat, first guess at the structure, which DFT may not use (6 atoms): 11 s on 4 vCPUs (Intel Xeon).", "The learned potential PET-OMat, screening and relaxations of candidate slabs, 3 runs (at most 112 atoms): from 39 s (1 face) to 1.8 min (12 faces) on 16 vCPUs, summing to 3.1 min.", "r²SCAN relaxation in a fixed cell, 5 runs (cell with vacuum): from 24 s (24 atoms, 49 k-points, 4 steps) to 5.0 min (48 atoms, 28 k-points, 5 steps) on 16 vCPUs, summing to 7.9 min.", "r²SCAN single point, 10 runs: from 18 s (6 atoms, 13×13×13 k-mesh) to 2.9 min (48 atoms, 50 k-points, cell with vacuum) on 16 vCPUs, summing to 9.6 min.", "Together these used 5.5 vCPU-hours.", "These runs were for 5 cuts of its faces together."]}}